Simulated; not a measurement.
{"formula": "Na2DyTmS4", "space_group": "P2/m", "property": "effective masses", "method": {"name": "r²SCAN without spin–orbit coupling or phonons, as the bare bands' conductivity masses, averaged over each edge's carriers at 300 K", "program": "Our DFT code and BoltzTraP2 26.3.1", "known_error": "We have no test with 4f electrons in the core, and in our tests against HSE06 with spin–orbit coupling, r²SCAN's mean masses were 8% off for the electrons of 12 semiconductors and 13% off for the holes of nine, which were mostly too light."}, "notes": ["A carrier's mass is the harmonic mean over directions.", "The distance to the next band is the least at one k-point, among the states within 0.1 eV of the edge.", "Real 4f levels, which are left out, can lie within the gap, and then take the place of a band edge.", "Coordinates of k are in the reciprocal axes of the conventional cell.", "The remaining notes are on the crystal's structure and ground state.", "Dy and Tm are calculated as trivalent, with their 4f electrons held in the core, so those moments and levels are left out. Their PAW files are pslibrary's, regenerated with an added f projector that was set by agreement with VASP.", "Tm's empty 4f level may really lie below the conduction band, and narrow the gap.", "The gap in r²SCAN is usually too narrow, unless a real 4f level lies inside it."], "structure": {"cell": {"a": 6.826, "b": 3.941, "c": 6.992, "beta": 108.99}, "sites": [["Na", "1a", 0, 0, 0], ["Na", "1e", 0.5, 0.5, 0], ["Dy", "1f", 0, 0.5, 0.5], ["Tm", "1g", 0.5, 0, 0.5], ["S", "2m", 0.2456, 0, 0.7274], ["S", "2n", 0.261, 0.5, 0.2741]], "relaxed_in": "r²SCAN", "starting_structure": "a calculated one from the Alexandria database"}, "values": {"electron_mass_mₑ": 0.57, "electron_masses_by_direction_mₑ": {"along b": 0.5, "at 4° from a": 0.51, "at 4° from the normal to the ab plane": 0.76}, "electron_density_of_states_mass_mₑ": 1.1, "effective_density_of_conduction_states_at_300_K_per_cm3": 3e+19, "conduction_bottom_at": "zone-boundary point k = (0.5, 0.5, −0.5)", "distance_to_the_next_conduction_band_eV": 0.02, "hole_mass_mₑ": 0.96, "hole_masses_by_direction_mₑ": {"along a": 0.71, "along b": 0.71, "normal to the ab plane": 3.3}, "hole_density_of_states_mass_mₑ": 1.9, "effective_density_of_valence_states_at_300_K_per_cm3": 6.6e+19, "valence_top_at": "Γ", "distance_to_the_next_valence_band_eV": 0.0}, "ground_state": {"method": "r²SCAN", "program": "our DFT code", "energy_above_hull_meV_per_atom": 1, "magnetic_order_without_4f_moments": "none"}, "notes_on_the_results": {"notes": ["The conduction band comes within 0.02 eV of its bottom at Γ too.", "Two bands meet at the valence top, to within 5 meV."]}, "run_times": {"this_property": ["Our DFT code, r²SCAN single point with band energies (8 atoms, 54 k-points, bands at 91 k-points): 21 s on 4 vCPUs (Intel Xeon).", "Our DFT code, r²SCAN single point with band energies, 4 runs (8 atoms, 54 k-points): from 9 s (bands at 285 k-points) to 16 s (bands at 260 k-points) on 16 vCPUs (Intel Xeon), summing to 45 s.", "BoltzTraP2, band interpolation and Boltzmann transport (8 atoms, 5 bands, 600 irreducible k-points): 8 s on 4 vCPUs (Intel Xeon).", "Together these used 14 vCPU-minutes."]}}